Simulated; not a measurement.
{"formula": "(NH4)3(HSO4)(SO4)", "space_group": "C2", "property": "Bader charges", "method": {"name": "r²SCAN+rVV10, with Bader's analysis of the density", "program": "our DFT code", "known_error": "In our tests on over 100 crystals, our DFT code's and VASP's mean charges of an element differed by 0.01 e in the median, and by about 0.3 e at most, in perchlorates, where our DFT code's match a calculation with all the electrons."}, "notes": ["Sites are numbered by element in the order of the structure's list, and are given only where an element's atoms differ by 0.05 e or more.", "A Bader charge is not an oxidation state: in a salt it's usually smaller, and in an alloy it also counts how the atoms share the space.", "Our own script averages the atoms' charges, and gives any maximum of the density on a bond between two like atoms of a non-metal or metalloid to those atoms.", "The remaining notes are on the crystal's structure and ground state.", "In a crystal of molecules, the gap in r²SCAN+rVV10 was typically 35 to 45% narrower than by G₀W₀ in our tests."], "caution": "The crystal's structure or ground state is in some doubt; see the notes after the results.", "values": {"mean_charges_e": {"N": -1.17, "H": 0.52, "S": 4.04, "O": -1.41}, "charges_of_unlike_sites_e": {"H1": 0.49, "H2": 0.51, "H3": 0.5, "H4": 0.52, "H5": 0.52, "H6": 0.52, "H7": 0.5, "H8": 0.51, "H9": 0.52, "H10": 0.51, "H11": 0.49, "H12": 0.66, "H13": 0.48, "O1": -1.42, "O2": -1.43, "O3": -1.43, "O4": -1.41, "O5": -1.41, "O6": -1.43, "O7": -1.42, "O8": -1.35}, "mean_basin_volumes_Å3": {"N": 15.2, "H": 2.4, "S": 3.6, "O": 16.9}}, "structure": {"cell": {"a": 15.013, "b": 5.769, "c": 10.251, "beta": 96.96}, "sites": [["N", "2a", 0, 0, 0], ["N", "2b", 0, 0.4684, 0.5], ["N", "4c", 0.1313, 0.9989, 0.3592], ["N", "4c", 0.1996, 0.5139, 0.8907], ["H", "4c", 0.0256, 0.8957, 0.9333], ["H", "4c", 0.0494, 0.37, 0.5523], ["H", "4c", 0.0296, 0.5672, 0.4348], ["H", "4c", 0.0503, 0.1049, 0.0452], ["H", "4c", 0.0655, 0.966, 0.373], ["H", "4c", 0.1435, 0.916, 0.2734], ["H", "4c", 0.138, 0.1758, 0.3507], ["H", "4c", 0.1795, 0.6841, 0.8825], ["H", "4c", 0.1703, 0.4343, 0.9652], ["H", "4c", 0.1802, 0.4293, 0.8034], ["H", "4c", 0.173, 0.9361, 0.4376], ["H", "4c", 0.2271, 0.4341, 0.3465], ["H", "4c", 0.2324, 0.0056, 0.0888], ["S", "4c", 0.0976, 0.5184, 0.1785], ["S", "4c", 0.1369, 1.0198, 0.6911], ["O", "4c", -0.0001, 0.5309, 0.8357], ["O", "4c", 0.0521, 0.9293, 0.6276], ["O", "4c", 0.139, 0.7319, 0.1333], ["O", "4c", 0.1314, 0.4901, 0.3242], ["O", "4c", 0.1507, 0.9903, 0.8332], ["O", "4c", 0.1308, 0.314, 0.1101], ["O", "4c", 0.153, 0.2598, 0.6513], ["O", "4c", 0.2084, 0.8667, 0.63]], "relaxed_in": "r²SCAN+rVV10", "starting_structure": "a calculated one from the Materials Cloud three-dimensional crystals database, as copied in the data set Massive Atomic Diversity"}, "ground_state": {"method": "r²SCAN+rVV10", "program": "our DFT code", "energy_above_hull_meV_per_atom": 13, "magnetic_order": "none"}, "notes_on_the_results": {"notes": ["The remaining notes are on the crystal's structure and ground state.", "The crystal's relaxation moved far from the starting structure.", "The crystal lies 13 meV per atom above another structure of this formula, in space group P-1."]}, "run_times": {"this_property": ["Our DFT code, r²SCAN+rVV10 single point with Bader charges (52 atoms, 108 k-points): 39 s on 16 vCPUs (AMD EPYC)."]}}